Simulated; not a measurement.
{"subject": "Diffusion of one Cl adatom on Mo(100)", "series": ["Adatoms on Mo(100), in which the adatom changes", "Cl adatoms on metals' bcc (100) faces, in which the substrate's metal changes"], "substrate": "The cell has Mo₉₆ and one adatom, in 12.52 × 12.52 Å at 90°, and is 23.3 Å high. It was cut from the bcc crystal (a = 3.130 Å in PBEsol), and its lowest 32 atoms are held. The clean slab was relaxed in each semilocal method, also from one random shake, which found nothing lower by over 0.02 eV. No other reconstruction was tried, whatever the real face does.", "method": {"PBEsol": "Plane-wave PAW in the DFT code, with a cutoff of 420 eV (the middle of a smooth one), 3 × 3 k-points centred on Γ, Gaussian smearing of 0.15 eV extrapolated to zero, and a dipole correction. Sites and saddles were run without spin, unless a test of each found a lower magnetic state. Each site and saddle is converged to 0.03 eV/Å on DFT's own forces, and each saddle's DFT curvature along its path is negative or nearly zero, unless a doubt says otherwise. Forces had an SCF tolerance of 1e-6 eV an atom, which is looser than the default. Each energy had the default, and the program's search for lower electronic states. In a magnetic slab that search keeps the order of the slab's moments.", "r²SCAN+rVV10": "Converged in the same way at its own lattice constant (+0.4%), with a cutoff of 450 eV. PBEsol's points didn't give its barriers, so it had a search of its own, from those paths.", "RPBE": "Converged in the same way at its own lattice constant (+1.4%), with a cutoff of 420 eV. PBEsol's points didn't give its barriers, so it had a search of its own, from those paths.", "search": "The learned potential PET-MAD-S v1.6.0 and then PET-OMat-S v1.0.0, corrected to this case's 39 PBEsol points, proposed the structures. From 9 unlike places it found 4 sites and traced 5 paths between sites. Exchange with the surface's atoms isn't covered. Every energy here is DFT's, but which sites a saddle joins, and the stability of each point in other directions, rest on that corrected potential.", "left_out": "The energies have no zero-point or thermal part, and no spin–orbit coupling. The cell is neutral, and the surface has no defects but those named."}, "known_errors": ["Against 87 measured barriers on flat faces, mostly of metals, r²SCAN+rVV10's median error is 26% (0.08 eV), more often too high than too low, which misses our mark of 20%. Between cases that share an adatom or a substrate and differ by over 0.1 eV, it has the right order in 169 of 186 pairs, with a mean error of 47% of the mean difference. The measurements have errors too, and those of different laboratories sometimes differ severalfold. On the 67 that all three have, the median errors are 25% in r²SCAN+rVV10, 26% in PBEsol and 19% in RPBE.", "Against 26 measured adsorption energies of metal atoms, nearly all on metals, r²SCAN+rVV10's median error is 26% (0.53 eV; always guessing the measured median gives 15%), and it binds too strongly in 21. That misses our mark of 10%.", "A harder search from other starts, begun on another potential, was made for 24 random cases of this sort. It changed none of 31 barriers by over 0.03 eV, and 2 more had a value in only one of the searches. Rearranged structures are only met by chance, and it met one over 0.1 eV below the usual search's lowest in 1 of those cases. In one its lowest site was 1.6 eV (20%) higher.", "In 15 random cases on flat metals, two more layers with a finer k-mesh and more vacuum changed barriers by a mean of 0.01 eV (2% of their mean size) and at most 0.03 eV, and adsorption energies by a mean of 0.04 eV (1% or less of their mean size) and at most 0.14 eV. In 1 case the larger cell gave no barrier. In one more the two cells' lowest sites were unlike structures, 2.8 eV apart.", "In 11 random cases on flat metals, a wider cell changed barriers by a mean of 0.01 eV (3% of their mean size) and at most 0.07 eV, and adsorption energies by a mean of 0.04 eV (1% of their mean size) and at most 0.11 eV. In one more the two cells' lowest sites were unlike structures, 1.1 eV apart."], "meanings": "An adsorption energy is from the clean slab and the free atom, and is negative where the atom binds. A barrier for hopping is the highest saddle on the lowest route that was found from the adatom's lowest site to a copy of it, less that site's energy. A structure counts as rearranged, and not as a site, if an atom of the slab has left its place, or if the adatom lies over 2 Å below where it would touch the slab from above (by covalent radii).", "doubts": ["Some of these results are doubtful; see the notes after them."], "energies_eV": {"adsorption energy": {"PBEsol": -4.871, "r²SCAN+rVV10": -4.829, "RPBE": -4.204}}, "not_found": ["The barrier for hopping in any other direction isn't given in RPBE, as RPBE's lowest route runs below the site from which it starts, by 0.21 eV on the corrected potential (though DFT converged no well as deep), so the atom may be trapped on the way. That route's top lies 0.10 eV above the site."], "agreement_between_methods": ["The barrier for hopping spans 0.037 eV among these 3 methods, or 30% of their mean size.", "The adsorption energy spans 0.667 eV among these 3 methods, or 14% of their mean size.", "They agree on the sign of each energy that more than one of them gives."], "rates_per_second": {"about": "At 25, 100, 250 and 400 °C, for crossing one copy of that saddle from the site that its barrier counts from, by transition-state theory with no tunnelling or recrossing. Every method takes PBEsol's prefactors, which treat the adatom alone, on a held slab, as a quantum harmonic oscillator. The prefactors haven't been checked against measurements, and an error of 0.1 eV in a barrier changes a rate 49-fold at 25 °C and 5.6-fold at 400 °C.", "hopping, in any other direction": {"prefactor": "2.9e12, 2.9e12, 2.9e12, 2.9e12 (from vibrations of 3.3, 3.8 and 6.2 THz at the site, and 3.7 and 7.1 THz across the saddle)", "note": "The barrier is under 3 kT from 400 °C in r²SCAN+rVV10. The motion is then no longer by separate hops, and the rate is only a scale.", "PBEsol": "3.1e9, 1.2e10, 5.9e10, 1.4e11", "r²SCAN+rVV10": "7.6e9, 2.5e10, 9.9e10, 2.1e11", "fastest_over_slowest": "2.4, 2, 1.7, 1.5"}}, "sites_and_saddles_in_PBEsol": {"lowest site": {"place": "a fourfold hollow", "nearest_neighbours_A": "1 Mo at 2.58, 2 Mo at 2.65, 1 Mo at 2.66", "height_over_the_clean_slab's_outermost_atom_A": 1.65, "most_displaced_atom_of_the_slab": "Mo, by 0.37 Å", "adatom's_Bader_charge_e": -0.67, "adatom's_Hirshfeld_moment_muB": 0.0, "change_in_the_work_function_eV": -0.06, "atoms_around_the_adatom_A": "Cl 0.00 0.00 0.00; Mo 1.40 1.40 -1.65; Mo -1.65 1.30 -1.61; Mo 1.30 -1.65 -1.61; Mo -1.48 -1.48 -1.64; Mo -0.05 -0.05 -3.18"}, "saddle of the hop in another direction": {"energy_over_the_lowest_site_eV": 0.176, "place": "0.5 Å from a fourfold hollow", "nearest_neighbours_A": "1 Mo at 2.49, 1 Mo at 2.52", "height_over_the_clean_slab's_outermost_atom_A": 1.9, "most_displaced_atom_of_the_slab": "Mo, by 0.13 Å", "adatom's_Bader_charge_e": -0.64, "adatom's_Hirshfeld_moment_muB": 0.0, "change_in_the_work_function_eV": 0.03, "adatom's_rough_share_of_the_motion_along_the_path": 0.56, "atoms_around_the_adatom_A": "Cl 0.00 0.00 0.00; Mo 1.31 -1.04 -1.84; Mo -1.46 -0.83 -1.87; Mo -1.68 2.02 -1.90; Mo 1.57 2.21 -1.92; Mo -0.04 0.61 -3.38; Mo -0.04 -2.54 -3.32"}, "other site 1": {"energy_over_the_lowest_site_eV": 0.039, "place": "a bridge", "nearest_neighbours_A": "2 Mo at 2.45", "height_over_the_clean_slab's_outermost_atom_A": 1.96, "most_displaced_atom_of_the_slab": "Mo, by 0.29 Å", "adatom's_Bader_charge_e": -0.62, "adatom's_Hirshfeld_moment_muB": 0.0, "change_in_the_work_function_eV": 0.04, "atoms_around_the_adatom_A": "Cl 0.00 0.00 0.00; Mo -1.53 -0.01 -1.92; Mo 1.53 0.02 -1.92; Mo 0.00 1.57 -3.36; Mo 0.00 -1.57 -3.36; Mo 1.62 3.11 -1.99; Mo -1.62 -3.11 -1.99; Mo -1.72 3.25 -1.97; Mo 1.71 -3.25 -1.97"}, "other site 2": {"energy_over_the_lowest_site_eV": 0.079, "place": "a bridge", "nearest_neighbours_A": "2 Mo at 2.46", "height_over_the_clean_slab's_outermost_atom_A": 2.05, "most_displaced_atom_of_the_slab": "Mo, by 0.17 Å", "adatom's_Bader_charge_e": -0.62, "adatom's_Hirshfeld_moment_muB": 0.0, "change_in_the_work_function_eV": 0.08, "atoms_around_the_adatom_A": "Cl 0.00 0.00 0.00; Mo 1.42 -0.01 -2.01; Mo -1.42 0.02 -2.01; Mo 0.01 -1.56 -3.47; Mo -0.01 1.56 -3.47; Mo 1.64 -3.10 -2.09; Mo -1.64 3.11 -2.09"}}, "in_the_other_searches": {"r²SCAN+rVV10": {"lowest site": {"place": "a bridge", "nearest_neighbours_A": "2 Mo at 2.50", "size_of_the_adatom's_moment_muB": 0.0}, "saddle of the easiest hop": {"place": "0.3 Å from a fourfold hollow", "nearest_neighbours_A": "1 Mo at 2.57, 1 Mo at 2.58", "size_of_the_adatom's_moment_muB": 0.0}}, "RPBE": {"lowest site": {"place": "a bridge", "nearest_neighbours_A": "2 Mo at 2.53", "size_of_the_adatom's_moment_muB": 0.0}, "saddle of the easiest hop": {"place": "a bridge", "nearest_neighbours_A": "2 Mo at 2.54", "size_of_the_adatom's_moment_muB": 0.0}}}, "clean_surface": {"work_function_eV": {"PBEsol": 4.1, "r²SCAN+rVV10": 4.1, "RPBE": 3.81}, "top_layer's_d_band_centre_from_the_Fermi_level_eV": {"PBEsol": {"Mo": -0.02}}, "largest_Hirshfeld_moment_of_an_atom_muB": {"PBEsol": 0.0, "r²SCAN+rVV10": 0.69, "RPBE": 0.0}}, "free_atom": {"moment_muB": {"PBEsol": 1.0, "r²SCAN+rVV10": 1.0, "RPBE": 1.0}}, "notes_on_the_results": {"doubts": ["The search in RPBE ended with a site or path that DFT hadn't converged and that might change a barrier.", "The clean slab is magnetic in r²SCAN+rVV10 (up to 0.69 μB on an atom), but not in PBEsol and RPBE. That magnetism may be an error of the functional, which its values then carry."]}, "run_times": ["r²SCAN+rVV10 relaxation of a bulk metal in the DFT code (1 atoms): 9 s on 8 vCPUs (AMD EPYC).", "r²SCAN+rVV10 relaxation of a clean slab (96 atoms): 3,451 s on 16 vCPUs (AMD EPYC).", "PBEsol relaxation of a bulk metal in the DFT code (1 atoms): 7 s on 8 vCPUs (AMD EPYC).", "PBEsol relaxation of a clean slab, 2 runs (96 atoms): 278 to 531 s each on 16 vCPUs (AMD EPYC).", "search for sites and paths on the learned potential PET-MAD-S v1.6.0 (97 atoms): 286 s on 8 vCPUs (AMD EPYC).", "PBEsol single points that steer the search in the DFT code, 4 runs (97 atoms): 136 to 225 s each on 16 vCPUs (AMD EPYC, Intel Xeon, Intel Xeon 6975P-C).", "search for sites and paths on the learned potential PET-OMat-S v1.0.0, corrected to the DFT points so far, 11 runs (97 atoms): 169 to 1,812 s each on 8 vCPUs (AMD EPYC, Intel Xeon).", "PBEsol points that settle a minimum, and its search for lower states, in the DFT code, 3 runs (97 atoms): 597 to 2,190 s each on 16 vCPUs (AMD EPYC, Intel Xeon).", "PBEsol points that settle a saddle, and its search for lower states, in the DFT code, 2 runs (97 atoms): 1,336 to 1,341 s each on 16 vCPUs (Intel Xeon, Intel Xeon 6975P-C).", "PBEsol single point of a clean slab, with the search for lower states, in the DFT code (96 atoms): 424 s on 16 vCPUs (AMD EPYC).", "PBEsol states of a free atom in the DFT code (1 atoms): 29 s on 8 vCPUs (AMD EPYC).", "PBEsol single points for the adatom's vibrations in the DFT code, 3 runs (97 atoms): 350 to 472 s each on 16 vCPUs (AMD EPYC, Intel Xeon).", "r²SCAN+rVV10 single point of a clean slab, with the search for lower states, in the DFT code (96 atoms): 1,305 s on 16 vCPUs (AMD EPYC).", "r²SCAN+rVV10 states of a free atom in the DFT code (1 atoms): 175 s on 8 vCPUs (AMD EPYC).", "r²SCAN+rVV10 points that settle a saddle, and its search for lower states, in the DFT code, 2 runs (97 atoms): 1,024 to 1,735 s each on 32 vCPUs (Intel Xeon).", "r²SCAN+rVV10 points that settle a minimum, and its search for lower states, in the DFT code, 3 runs (97 atoms): 963 to 2,411 s each on 32 vCPUs (AMD EPYC, Intel Xeon).", "r²SCAN+rVV10 single points that steer the search in the DFT code, 3 runs (97 atoms): 973 to 1,095 s each on 16 vCPUs (AMD EPYC, Intel Xeon).", "r²SCAN+rVV10 points that settle a minimum, and its search for lower states, in the DFT code (97 atoms): 1,654 s on 16 vCPUs (Intel Xeon).", "r²SCAN+rVV10 points that settle a saddle, and its search for lower states, in the DFT code (97 atoms): 6,879 s on 16 vCPUs (Intel Xeon).", "RPBE relaxation of a bulk metal in the DFT code (1 atoms): 7 s on 8 vCPUs (AMD EPYC).", "RPBE relaxation of a clean slab, 2 runs (96 atoms): 254 to 824 s each on 16 vCPUs (AMD EPYC).", "RPBE single point of a clean slab, with the search for lower states, in the DFT code (96 atoms): 613 s on 16 vCPUs (AMD EPYC).", "RPBE states of a free atom in the DFT code (1 atoms): 31 s on 8 vCPUs (AMD EPYC).", "RPBE points that settle a saddle, and its search for lower states, in the DFT code, 31 runs (97 atoms): 249 to 3,619 s each on 16 vCPUs (AMD EPYC, AMD EPYC 9755, Intel Xeon, Intel Xeon 6975P-C, Intel Xeon Platinum 8488C).", "RPBE points that settle a minimum, and its search for lower states, in the DFT code, 5 runs (97 atoms): 958 to 2,002 s each on 16 vCPUs (AMD EPYC, Intel Xeon).", "RPBE single points that steer the search in the DFT code, 13 runs (97 atoms): 64 to 772 s each on 16 vCPUs (AMD EPYC, AMD EPYC 9755, Intel Xeon, Intel Xeon 6975P-C, Intel Xeon Platinum 8175M, Intel Xeon Platinum 8488C).", "search for sites and paths on the learned potential PET-OMat-S v1.0.0, corrected to the DFT points so far, 19 runs (97 atoms): 2,056 to 7,130 s each on 16 vCPUs (AMD EPYC, Intel Xeon).", "RPBE points that settle a saddle, and its search for lower states, in the DFT code, 12 runs (97 atoms): 41 to 165 s each on one H100.", "RPBE points that settle a minimum, and its search for lower states, in the DFT code, 2 runs (97 atoms): 62 to 65 s each on one H100.", "PBEsol points that settle a minimum, and its search for lower states, in the DFT code (97 atoms): 61 s on one H100.", "r²SCAN+rVV10 points that settle a minimum, and its search for lower states, in the DFT code (97 atoms): 67 s on one H100."]}